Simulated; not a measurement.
{"formula": "CoAs3", "space_group": "Im-3", "property": "relaxed structure and formation energy", "method": {"name": "r²SCAN", "program": "dft", "known_error": "On compounds other than oxides and halides in our tests, it missed measured formation enthalpies by 0.06 eV per atom and volumes by 1.6% on average. Its competing phases and elements may have used any of our builds. Put on one zero, their energies agreed within 0.13 meV per atom in nine of ten, but about one magnetic run in fifty ended in another state."}, "notes": ["A learned potential took the relaxation's first steps, and DFT finished it. No distortion of lower symmetry was looked for, except any that an order of spins or orbitals brings, so the crystal may be unstable against one.", "The hull is built from a list of measured and predicted phases of these elements, in the same method. Most of those were relaxed by a learned potential and then loosely by DFT, which in a few left the potential's cell as it was.", "In our tests the cohesive energies of 22 transition metals missed by 0.4 eV per atom on average, and a compound carries its elements' errors in proportion.", "Our list of phases has no other structure of this formula, so none was compared.", "r²SCAN puts the magnetic metals Cr, Fe and Co too low in energy beside many of their compounds, so one that has been made can seem unstable, most of all where that element is among its competing phases. In our tests, the formation energies of CoSb, Co₂P, Zr₂Co, HfCo₂, FeGe, FeSi and Cr₃Si lay about 0.1 to 0.2 eV per atom above measured ones, but those of Pt's alloys with Cr or Fe (CrPt₃, FePt, FePt₃ and Fe₃Pt) lay about as far below."], "caution": "Some of these results are doubtful; see the notes after them.", "values": {"formation_energy_eV_per_atom": -0.285, "energy_above_hull_meV_per_atom": 0, "cohesive_energy_eV_per_atom": 3.62, "band_gap_eV": 0.18, "gap_is_direct": true, "least_direct_gap_eV": 0.18, "density_g_per_cm3": 6.83, "volume_Å3_per_atom": 17.23, "magnetic_order": "none", "dimensions_of_bonding": 3, "is_polar": false, "nearest_neighbours_Å": {"Co–As": 2.33}, "neighbours": {"Co": "6 As at 2.33 Å [CoAs₆ octahedron, angles 85 to 95°]", "As": "2 Co at 2.33 Å and 2 As at 2.47 and 2.60 Å"}, "lowest_mixture_of_other_formulas": [{"formula": "CoAs2", "space_group": "P2_1/c", "share_of_atoms": 0.75, "formation_energy_eV_per_atom": -0.277, "structure_is_from": "the Materials Project"}, {"formula": "As", "share_of_atoms": 0.25}], "energy_above_that_mixture_meV_per_atom": -77}, "measured": ["Measured at an unlisted temperature: a = 8.195 Å (Mandel and Donohue, Acta Crystallographica B 27, 2288, 1971; COD 2106188). The relaxed volume is 0.2% larger. In the measured cell, the relaxed fractional coordinates put every atom within 0.02 Å of its measured place.", "Measurements find no magnetic order, from its diamagnetism (quoted by Llunell et al., Physical Review B, 1996).", "The measured thermal conductivity of the lattice is 12.5 W/(m K), at room temperature, on a hot-pressed polycrystal (Watcharapasorn et al., Materials Research Society Symposium Proceedings, 2000).", "The measured electronic permittivity is 26.25 (quoted by Veithen and Ghosez, arXiv:cond-mat/0406418, 2004).", "Measured: band gap 0.18 eV (polycrystal, approximate, thermal activation, hot-pressed, Hall coefficient vs temperature).", "Measured: band gap 0.18 eV (skutterudite, polycrystal, hot-pressed, thermal gap from resistivity).", "Measured: band gap 0.25 eV (thermal gap, approximate).", "Measured: density 6.5 g/cm³ (cubic).", "Measured: density 6.73 g/cm³ (skutterudite).", "Measured: density 6.82 g/cm³ (skutterudite, 298 K, X-ray density).", "Measured: volume 17.20 Å³/atom (diffraction).", "Measured: volume 17.26 Å³/atom (diffraction)."], "structure": {"cell": {"a": 8.2}, "sites": [["Co", "8c", 0.25, 0.25, 0.25], ["As", "24g", 0, 0.1507, 0.3417]], "relaxed_in": "r²SCAN", "before_relaxation": {"source": "a measured one from the Crystallography Open Database", "space_group": "Im-3", "cell": {"a": 8.195}, "sites": [["Co", "8c", 0.25, 0.25, 0.25], ["As", "24g", 0, 0.1503, 0.3431]]}}, "notes_on_the_results": {"notes": ["With a gap as narrow as this crystal's, r²SCAN can put the wrong valley lowest, as it does in Ge.", "Through its 6 As, Co shares corners with 6 Co (Co–As–Co 123°).", "The formation energy is relative to ferromagnetic fcc Co (lower in r²SCAN than its usual form) and black As (not its usual form).", "The relaxed crystal is itself among the listed phases, one from the Materials Project, and the Materials Project or the COD lists a sample in its space group.", "No moments survive from a start with parallel spins.", "The band gap is direct, at Γ.", "In r²SCAN, a gap as narrow as this crystal's is often half the real one, or less."]}, "run_times": {"relaxation_and_ground_state": ["r²SCAN single point, 4 runs (16 atoms): from 8 s (4×4×4 k-mesh, light settings) to 24 s (32 k-points, spin-polarised) on 4 vCPUs, summing to 57 s.", "r²SCAN relaxation (16 atoms, 4×4×4 k-mesh, 5 steps): 22 s on 4 vCPUs (Intel Xeon).", "r²SCAN single point with band energies, 3 runs (16 atoms, 5×5×5 k-mesh): from 16 s (bands at 2 k-points) to 32 s (bands at 35 k-points) on 4 vCPUs (Intel Xeon), summing to 70 s.", "Together these used 9.9 vCPU-minutes."]}}